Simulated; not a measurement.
{"formula": "Pb2VO2(SeO3)2Cl", "space_group": "P2_1", "property": "an insulator's quasiparticle gap, with spin–orbit coupling", "method": {"name": "G₀W₀ with spin–orbit coupling, starting from the crystal as relaxed in r²SCAN", "program": "dft", "run_in": "G₀W₀ with spin–orbit coupling", "as_run": ["G₀W₀ from r²SCAN, by the DFT code, on the structure that r²SCAN relaxed in the DFT code, with the screening's full dependence on frequency and without phonons. Each band edge is then moved as spin–orbit coupling moves it in r²SCAN."], "by_quantity": ["band gap, least direct gap: G₀W₀ from r²SCAN, plus r²SCAN's shift by spin–orbit coupling"], "in_general": "One step of many-body perturbation theory corrects the band edges, usually r²SCAN's. With elements beyond Ni, each then moves as spin–orbit coupling moves it in r²SCAN. Excitons and phonons are left out. On 23 heavy-atom crystals it missed measured gaps by 0.2 eV on average and 0.9 at worst, mostly too wide. Beyond those, CsF's was 0.8 too narrow. Those tests extrapolated the basis, where this calculation takes the DFT code's correction for it, and their errors needn't hold where compact d or f levels form a band edge. The DFT code calculates the quasiparticle levels, and r²SCAN's with and without the coupling. Our own scripts extrapolate the first in k-points, apply the DFT code's correction for the incomplete basis, interpolate them onto the crystal's denser bands, and add the coupling's effect.", "caveats": ["No parameter was fitted to measurement, but r²SCAN is G₀W₀'s usual start here because it came nearest to measured gaps in tests, which may have included this crystal."]}, "notes": ["G₀W₀ from r²SCAN, by the DFT code, on the structure that r²SCAN relaxed in the DFT code, with the screening's full dependence on frequency and without phonons. Each band edge is then moved as spin–orbit coupling moves it in r²SCAN."], "caution": "Some of these results are doubtful; see the notes after them.", "structure": {"cell": {"a": 8.404, "b": 5.297, "c": 10.774, "beta": 112.11}, "sites": [["Pb", "2a", 0.1771, 0, 0.1862], ["Pb", "2a", 0.2982, 0.4585, 0.5028], ["V", "2a", 0.3517, 0.4724, 0.94], ["Se", "2a", 0.1265, 0.963, 0.8052], ["Se", "2a", 0.4897, 0.4534, 0.2737], ["Cl", "2a", 0.1212, 0.9408, 0.4424], ["O", "2a", 0.0864, 0.4136, 0.2555], ["O", "2a", 0.1352, 0.2333, 0.8939], ["O", "2a", 0.1843, 0.7366, 0.934], ["O", "2a", 0.3268, 0.3848, 0.127], ["O", "2a", 0.3341, 0.5108, 0.7862], ["O", "2a", 0.4188, 0.709, 0.334], ["O", "2a", 0.4409, 0.2278, 0.3698], ["O", "2a", 0.4734, 0.1547, 0.969]], "relaxed_in": "r²SCAN", "starting_structure": "a measured one from the Crystallography Open Database"}, "values": {"band_gap_by_G₀W₀_plus_r²SCAN's_shift_by_spin–orbit_coupling_in_eV": 3.03, "least_direct_gap_by_G₀W₀_plus_r²SCAN's_shift_by_spin–orbit_coupling_in_eV": 3.1, "excess_of_the_least_direct_gap_over_the_band_gap_by_G₀W₀_plus_r²SCAN's_shift_by_spin–orbit_coupling_in_eV": 0.06}, "notes_on_the_results": {"notes": ["Band gap in G₀W₀, with spin–orbit coupling: 3.03 eV, indirect, from a point near k = (0, 0.33, 0.5) to Γ. The least direct gap is 3.10 eV, at the zone-boundary point k = (0, 0, 0.5). Here k is in the reciprocal axes of the conventional cell. Without the coupling the band gap is 3.03 eV. The steps and the error that follow are of that gap.", "In r²SCAN, G₀W₀'s two edge states lie 1.61 eV apart. With bare exact exchange in place of r²SCAN's exchange and correlation they would lie 12.2 eV apart, so screening takes back 9.2 eV. The quasiparticles' weights Z are 0.77 at the top and 0.72 at the bottom.", "Convergence: 18 k-points, with the screening and the empty bands cut off at 100 eV, give an unconverged 3.36 eV between the final edge states. Extrapolating the mesh, from 9 and 18 points, changes that by −0.02 eV. The DFT code's own correction for the incomplete basis, taken from two further runs on that finer mesh, one without it and one with it and with the program's own choice of bands and screening cutoff, changes those states' separation by −0.32 eV. An edge lies between the mesh's points, where the correction is interpolated. The numerical error is about ±0.25 eV, mostly from the basis. That error's share from the basis isn't measured for this crystal, but is taken as 40% of the correction, and at least 0.25 eV.", "The compact d levels of V converge very slowly with the basis in GW, so where they form a band edge, the gap rests on the DFT code's correction for that basis, and may be off by a few tenths of an eV. But its accuracy isn't established for V, where the error may be larger."], "on_the_method": {"caveats": ["The compact d levels of V converge very slowly with the basis in GW, so where they form a band edge, the gap rests on the DFT code's correction for that basis, and may be off by a few tenths of an eV. But its accuracy isn't established for V, where the error may be larger.", "An edge lies between the mesh's points, where the correction is interpolated. The numerical error is about ±0.25 eV, mostly from the basis. That error's share from the basis isn't measured for this crystal, but is taken as 40% of the correction, and at least 0.25 eV."], "uncertainty_of_the_calculation": {"band gap": "0.25 eV"}}}, "run_times": {"this_calculation": ["G₀W₀@r²SCAN quasiparticle energies with their ground state (28 atoms, 9 k-points, 1,137 bands, 100 eV screening cutoff): 49 s on 16 vCPUs (Intel Xeon).", "G₀W₀@r²SCAN quasiparticle energies with their ground state (28 atoms, 18 k-points, 1,137 bands, 100 eV screening cutoff): 38 s on 60 vCPUs (Intel Xeon).", "G₀W₀@r²SCAN quasiparticle energies without the basis correction, with their ground state (28 atoms, 18 k-points, 1,137 bands, 100 eV screening cutoff): 3.4 min on 16 vCPUs (Intel Xeon).", "G₀W₀@r²SCAN quasiparticle energies with the basis correction, with their ground state (28 atoms, 18 k-points, 699 bands, 100 eV screening cutoff): 2.9 min on 16 vCPUs (Intel Xeon).", "r²SCAN single point with band energies, 2 runs (28 atoms, 24 k-points): 29 s (bands at 2 k-points) and 32 s (bands at 6 k-points) on 4 vCPUs (AMD EPYC).", "r²SCAN+SOC single point with band energies (28 atoms, 24 k-points, with a search for the band edges over many further k-points): 44 s on 16 vCPUs (AMD EPYC).", "Together these used 2.8 vCPU-hours."]}}